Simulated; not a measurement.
{"formula": "MoN2F4", "space_group": "P-1", "property": "lattice thermal conductivity", "of": {"temperature_K": 300}, "method": {"name": "the phonons' Boltzmann equation by relaxation times, with three-phonon and isotope scattering but none by spins, and wave-like tunnelling between branches, on forces from r²SCAN+U+rVV10", "program": "The DFT code and phono3py 4.13, with our own scripts for the force constants", "known_error": "In our tests near 300 K, some in PBEsol, crystals that were too anharmonic for this method or had imaginary modes came out at 0.3 to 4 times the measured value."}, "notes": ["The crystal is taken as perfectly ordered, and any mixing of its elements on one kind of site, as in a solid solution, would usually lower the conductivity, and greatly if their masses differ widely.", "Wavevectors q are in the reciprocal axes of the conventional cell.", "The remaining notes are on the crystal's structure and ground state.", "r²SCAN+U+rVV10 can choose the wrong magnetic order, or give one to a crystal that really has none."], "caution": "Some of these results are doubtful; see the notes after them.", "structure": {"cell": {"a": 3.276, "b": 4.461, "c": 8.276, "alpha": 114.96, "beta": 91.38, "gamma": 91.27}, "sites": [["Mo", "1a", 0, 0, 0], ["N", "2i", 0.5389, 0.1103, 0.4897], ["F", "2i", -0.0034, 0.7877, 0.1535], ["F", "2i", 0.4999, 0.7358, 0.8681]], "relaxed_in": "r²SCAN+U+rVV10 (U = 2.7 eV on Mo)", "starting_structure": "a calculated one from the Alexandria database"}, "values": {"conductivity_W_per_m_K": null}, "ground_state": {"method": "r²SCAN+U+rVV10", "program": "dft", "energy_above_hull_meV_per_atom": 70, "magnetic_order": "antiferromagnetic"}, "notes_on_the_results": {"notes": ["Those differ slightly, which adds to the error of any difference between the runs, and can by itself fail a check.", "The conductivity isn't settled, since the fitted force constants give imaginary phonons, among them one of 90i cm⁻¹ at q = (1/12, 1/6, −1/2) (in the Brillouin zone of P-1), with 99% of its kinetic energy on N, so the crystal is probably unstable at 0 K in this method.", "With the imaginary modes simply left out, phono3py gives 18 W/(m K) at 300 K, as a mean over directions, with principal values from 1.1 to 51. That is by relaxation times and tunnelling, and without four-phonon scattering. It may be far off, and counts as no value. In our test in DFT, five real crystals with modes of up to 110i cm⁻¹ came out at 0.3 to 1.9 times their measured conductivities.", "The forces are those of the antiferromagnetic state that was calculated, at 0 K. Its spins or orbitals then have less symmetry than the crystal, so the fit averages the force constants over their domains, and misses the harmonic forces by 7.9%. Heat that the spins carry is left out, and so is their scattering of phonons. That scattering would lower the lattice's part, above all where the spins are disordered. In our test at 300 K, MnF₂, MnO and MnTe, and NiO and Fe₂O₃ with a U, came out at 0.7 to 1.4 times their measured conductivities, but Cr₂O₃ at 3.4 times.", "Its harmonic spectrum, by frozen waves, leaves it unsettled whether any mode is imaginary.", "The remaining notes are on the crystal's structure and ground state.", "A U works against bonds between atoms of Mo or W, and favours moments in their place. In this crystal, atoms of Mo or W have moments, and their polyhedra share edges or faces. Not all such neighbours really bond. But if these do, their moments, their couplings and the gap may be false, and a form with shorter bonds may be more stable.", "The gap in r²SCAN+U+rVV10 may be too narrow, but a U on Mo or W can also open a gap in a crystal that is really a metal."]}, "run_times": {"this_property": ["Drawing of randomly displaced supercells: 2 s on 4 vCPUs (AMD EPYC).", "r²SCAN+U+rVV10 single point, 52 runs (spin-polarised): from 57 s (112 atoms, 3 k-points) to 10 min (112 atoms, 2×2×2 k-mesh) on 16 vCPUs (AMD EPYC), summing to 2.9 h.", "r²SCAN+U+rVV10 single point, with its SCF unconverged (140 atoms, 4 k-points, spin-polarised): 35 min on 16 vCPUs (AMD EPYC).", "r²SCAN+U+rVV10 single point (140 atoms, 4 k-points, spin-polarised): 86 min on 32 vCPUs (Intel Xeon).", "r²SCAN+U+rVV10 single point (140 atoms, 4 k-points, spin-polarised): 12 min on 16 vCPUs (AMD EPYC).", "PBEsol+U single point, 2 runs (28 atoms, 24 k-points, spin-polarised): 8 to 10 s each on 16 vCPUs (AMD EPYC).", "PBEsol+U search for the lowest filling of the orbitals (28 atoms, 10 k-points, spin-polarised, light settings): 2.3 min on 4 vCPUs (AMD EPYC).", "PBEsol+U relaxation, 3 runs (28 atoms, spin-polarised): from 10 s (20 k-points, 2 steps) to 75 s (24 k-points, 25 steps) on 16 vCPUs (AMD EPYC), summing to 1.9 min.", "PBEsol+U single point with band energies, 2 runs (28 atoms, 84 k-points, spin-polarised): 28 s (bands at 37 k-points) and 40 s (bands at 70 k-points) on 16 vCPUs (AMD EPYC).", "PBEsol+U DFPT permittivity and Born charges with their ground state (28 atoms, 28 k-points, further k-points of its own for the field's response, spin-polarised): 1.8 min on 16 vCPUs (AMD EPYC).", "phono3py, harmonic phonons, after a fit of force constants to given forces (7 atoms, 1,547 q-points): 2.0 min on 16 vCPUs (AMD EPYC).", "phono3py, phonon Boltzmann transport by relaxation times with three-phonon scattering, after a fit of force constants to given forces (7 atoms, 1,547 q-points): 9.6 min on 16 vCPUs (AMD EPYC).", "Together these used 110 vCPU-hours."]}}